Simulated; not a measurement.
{"formula": "BiGaAl2S6", "space_group": "C2/c", "property": "Bader charges", "method": {"name": "r²SCAN+rVV10, with Bader's analysis of the density", "program": "our DFT code", "known_error": "In our tests on over 100 crystals, our DFT code's and VASP's mean charges of an element differed by 0.01 e in the median, and by about 0.3 e at most, in perchlorates, where our DFT code's match a calculation with all the electrons."}, "notes": ["Sites are numbered by element in the order of the structure's list, and are given only where an element's atoms differ by 0.05 e or more.", "A Bader charge is not an oxidation state: in a salt it's usually smaller, and in an alloy it also counts how the atoms share the space.", "Our own script averages the atoms' charges, and gives any maximum of the density on a bond between two like atoms of a non-metal or metalloid to those atoms.", "The values leave out spin–orbit coupling.", "The remaining notes are on the crystal's structure and ground state.", "Without spin–orbit coupling, the gap in r²SCAN+rVV10 of a compound of Pb, Bi or Po can be far wider than the real one, as it is in PbTe and Bi₂Te₃.", "With spin–orbit coupling a gap in r²SCAN+rVV10 is usually too narrow, so it needn't be nearer the real one than the gap without."], "values": {"mean_charges_e": {"Bi": 1.38, "Ga": 1.3, "Al": 2.34, "S": -1.23}, "charges_of_unlike_sites_e": {"S1": -1.59, "S2": -1.19, "S3": -0.9}, "mean_basin_volumes_Å3": {"Bi": 23.5, "Ga": 12.9, "Al": 5.3, "S": 32.6}}, "structure": {"cell": {"a": 12.534, "b": 12.477, "c": 6.73, "beta": 112.03}, "sites": [["Bi", "4e", 0, 0.0899, 0.25], ["Ga", "4e", 0, 0.8161, 0.25], ["Al", "8f", 0.0802, 0.4148, 0.1289], ["S", "8f", 0.1195, 0.43, 0.4915], ["S", "8f", 0.1253, 0.2528, 0.0636], ["S", "8f", 0.1287, 0.0685, 0.688]], "relaxed_in": "r²SCAN+rVV10", "starting_structure": "a calculated one from the Alexandria database"}, "ground_state": {"method": "r²SCAN+rVV10", "program": "our DFT code", "energy_above_hull_meV_per_atom": 82, "magnetic_order": "none"}, "run_times": {"this_property": ["Our DFT code, r²SCAN+rVV10 single point with Bader charges (20 atoms, 90 k-points): 19 s on 16 vCPUs (AMD EPYC)."]}}